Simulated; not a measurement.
{"formula": "CuNb2Te4", "space_group": "C2/m", "property": "optical response and colour of a metal", "method": {"name": "r²SCAN", "program": "dft", "known_error": "In our tests on 21 metals, its reflectance near 633 nm missed the measured one by 4 percentage points in the median, but by 19 to 28 in copper, TiN and AuAl₂, and in an earlier test by 38 in VN."}, "notes": ["The spectrum is that of independent particles, without local fields or spin–orbit coupling. The free electrons' damping isn't calculated, but taken as 0.1 eV. The transitions between bands are smeared by 0.1 eV, and their lifetimes, which would smooth peaks and dips, are left out.", "A reflectance is a flat surface's at normal incidence, and the colour is that of its mirror reflection in daylight. They and ε are means over polarisations. The film is free-standing and has that mean ε, and the sunlight is AM1.5G. The sphere is far smaller than the wavelength, and a value for a range is a mean over photon energy.", "The lowest plasmon is taken as the first energy at which ε₁ rises through zero with an ε₂ under 2, or under 5 if that zero is sharp. The strongest peak of energy loss can lie far higher. Over 8 eV ε₁ often grazes zero, so the plasmon can be many eV wide, and another zero could have counted. Its energy hasn't been tested against measurement."], "structure": {"cell": {"a": 14.921, "b": 3.706, "c": 6.759, "beta": 116.43}, "sites": [["Cu", "2a", 0, 0, 0], ["Nb", "4i", 0.2553, 0, 0.1877], ["Te", "4i", 0.0988, 0, 0.7633], ["Te", "4i", 0.3582, 0, 0.6853]], "relaxed_in": "r²SCAN", "starting_structure": "a calculated one from the Alexandria database"}, "values": {"unscreened_plasma_energy_of_free_electrons_eV": 2.56, "least_unscreened_plasma_energy_over_polarisations_eV": 2.07, "polarisation_of_plasmon_and_onset": "in the direction in which the crystal conducts best", "lowest_plasmon_eV": 18.33, "interband_onset_eV": null, "reflectance_percent": {"450 nm": 47, "550 nm": 44, "633 nm": 41, "650 nm": 41}, "permittivity_at_633_nm": {"ε1": 11, "ε2": 12}, "interband_ε2": {"0.5 eV": 37, "0.75 eV": 19, "1 eV": 12, "1.25 eV": 12, "1.5 eV": 12, "2 eV": 12, "3 eV": 13, "5 eV": 12}, "colour_CIELAB": {"L*": 72, "a*": -2, "b*": -3, "C*": 4}, "sunlight_absorbed_by_an_opaque_piece_percent": 56, "daylight_through_a_10_nm_film_percent": 29, "width_of_hyperbolic_range_eV": 0.0, "absorption_of_a_small_sphere_in_water_um2_per_um3": {"400 to 700 nm": 11, "700 to 1350 nm": 6.2}, "mean_interband_ε2_from_800_to_2500_nm": 16}, "ground_state": {"method": "r²SCAN", "program": "dft", "energy_above_hull_meV_per_atom": 77, "magnetic_order": "none"}, "notes_on_the_results": {"notes": ["The free electrons' plasma energy is 2.56 eV (3.2 along b, 2.2 at 8° from c and 2.1 nearly perpendicular to the bc plane). The plasmon is given for light polarised in the direction in which the crystal conducts best. That polarisation's ε₁ first rises through zero at 1.06 eV, but with an ε₂ of 13 that is too damped to count as a plasmon. The lowest zero that is sharp, or has little loss, is the plasmon at 18.33 eV.", "Up to 8 eV, the mean ε₂ of the transitions between bands has a local peak of 17 at 2.6 eV. For light polarised in the direction in which the crystal conducts best, the ε₂ of the transitions between bands is already over 1 at 0.3 eV, the lowest energy that is looked at, so no onset is given. A clear window, in which it stays under 1 just above the plasmon, is looked for only where the plasmon lies under 5 eV.", "At 633 nm, depending on the polarisation, the reflectance runs from 39 to 43%, a contrast of 4 points.", "The absorption of a small sphere of it in water has no strong, clear peak between 0.5 and 5 eV, but rises to 42 μm² per μm³ by 5 eV. The sphere's plasmon needs ε₁ near −3.5 and a small ε₂.", "From 0.35 eV to 1.05 eV, ε₁ is negative for one polarisation and positive for another, and that is the widest of several such stretches. But to count as hyperbolic it has to be larger in size than ε₂ in both, and no such range is 0.05 eV wide. Within that stretch it comes nearest at 0.86 eV, where ε is −10 + 17i along b and 8.6 + 14i at 4° from c.", "The remaining notes are on the crystal's structure and ground state.", "Another structure of this formula, one from the Materials Project in space group Pm, lies 43 meV per atom below the crystal."]}, "run_times": {"this_property": ["r²SCAN single point with independent-particle optics (7 atoms, 384 k-points, 113 bands, k·p interpolation between the k-points): 3.4 min on 4 vCPUs (Intel Xeon)."]}}